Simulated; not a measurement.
{"formula": "Fe7Co2", "space_group": "P-3m1", "property": "relaxed structure and formation energy", "method": {"name": "r²SCAN", "program": "dft", "known_error": "On magnetic metals in our tests, it missed measured formation enthalpies by 0.08 eV per atom and volumes by 2% on average. Its competing phases and elements may have used one too. Put on one zero, their energies agreed within 0.13 meV per atom in nine of ten, but about one magnetic run in fifty ended in another state."}, "notes": ["A learned potential took the relaxation's first steps, and DFT finished it. No distortion of lower symmetry was looked for, except any that an order of spins or orbitals brings, so the crystal may be unstable against one.", "The hull is built from a list of measured and predicted phases of these elements, in the same method. Most of those were relaxed by a learned potential and then loosely by DFT, which in a few left the potential's cell as it was.", "In our tests the cohesive energies of 22 transition metals missed by 0.4 eV per atom on average, and a compound carries its elements' errors in proportion.", "The states at the Fermi level are averaged over about 0.1 eV.", "A label such as Fe1 counts that element's sites, in the structure's order.", "The formation energy is relative to ferromagnetic bcc Fe and ferromagnetic fcc Co (lower in r²SCAN than its usual form).", "Our list of phases has no other structure of this formula, so none was compared.", "r²SCAN puts the magnetic metals Cr, Fe and Co too low in energy beside many of their compounds, so one that has been made can seem unstable, most of all where that element is among its competing phases. In our tests, the formation energies of CoSb, Co₂P, Zr₂Co, HfCo₂, FeGe, FeSi and Cr₃Si lay about 0.1 to 0.2 eV per atom above measured ones, but those of Pt's alloys with Cr or Fe (CrPt₃, FePt, FePt₃ and Fe₃Pt) lay about as far below.", "r²SCAN can give a metal moments that are too large, or that the real one lacks, and can choose the wrong order."], "values": {"formation_energy_eV_per_atom": -0.108, "energy_above_hull_meV_per_atom": 11, "cohesive_energy_eV_per_atom": 4.79, "band_gap_eV": 0.0, "states_at_fermi_level_per_eV_per_atom": 0.33, "unenhanced_sommerfeld_coefficient_mJ_per_K2_per_mol_of_atoms": 0.79, "density_g_per_cm3": 8.19, "volume_Å3_per_atom": 11.46, "magnetic_order": "ferromagnetic", "kind_of_order_is_decided_in_this_method": true, "net_moment_μB_per_formula_unit": 22.07, "dimensions_of_bonding": 3, "is_polar": false, "nearest_neighbours_Å": {"Fe–Co": 2.43, "Fe–Fe": 2.43}, "neighbours": {"Fe1": "8 Fe (2 at 2.45 and 6 at 2.46 Å) and 6 Co at 2.84 Å", "Fe2": "11 Fe (5 at 2.45 to 2.51 and 6 at 2.83 Å) and 3 Co at 2.45 Å", "Fe3": "10 Fe (4 at 2.46 to 2.51 and 6 at 2.83 to 2.84 Å) and 4 Co at 2.46 Å", "Fe4": "4 Co (1 at 2.43 and 3 at 2.86 Å) and 10 Fe (7 at 2.43 to 2.51 and 3 at 2.83 Å)", "Co": "14 Fe (8 at 2.43 to 2.46 and 6 at 2.84 to 2.86 Å)"}, "lowest_mixture_of_other_formulas": [{"formula": "Fe4Co", "space_group": "I4/mmm", "share_of_atoms": 0.741, "formation_energy_eV_per_atom": -0.109, "structure_is_from": "Alexandria"}, {"formula": "Fe5Co2", "space_group": "R-3m", "share_of_atoms": 0.259, "formation_energy_eV_per_atom": -0.146, "structure_is_from": "Alexandria"}], "energy_above_that_mixture_meV_per_atom": 11}, "structure": {"cell": {"a": 4.012, "c": 7.4}, "sites": [["Fe", "1a", 0, 0, 0], ["Fe", "2c", 0, 0, 0.3305], ["Fe", "2d", "1/3", "2/3", 0.1106], ["Fe", "2d", "1/3", "2/3", 0.4495], ["Co", "2d", "1/3", "2/3", 0.778]], "relaxed_in": "r²SCAN", "before_relaxation": {"source": "a calculated one from the Open Quantum Materials Database", "space_group": "P-3m1", "cell": {"a": 4.007, "c": 7.382}, "sites": [["Fe", "1a", 0, 0, 0], ["Fe", "2c", 0, 0, 0.332], ["Fe", "2d", "1/3", "2/3", 0.1107], ["Fe", "2d", "1/3", "2/3", 0.4474], ["Co", "2d", "1/3", "2/3", 0.778]]}}, "notes_on_the_results": {"notes": ["The relaxed crystal is itself among the listed phases, one from OQMD."]}, "run_times": {"relaxation_and_ground_state": ["The learned potential PET-OMat, first guess at the structure, which DFT may not use (9 atoms): 8 s on 4 vCPUs (Intel Xeon).", "r²SCAN single point, 40 runs: from 6 s (9 atoms, 576 k-points, light settings) to 3.5 min (36 atoms, 144 k-points, spin-polarised, light settings) on 4 vCPUs, summing to 31 min.", "r²SCAN relaxation, 3 runs (spin-polarised): from 25 s (9 atoms, 450 k-points, 5 steps) to 89 s (18 atoms, 225 k-points, 7 steps) on 4 vCPUs (Intel Xeon), summing to 2.5 min.", "r²SCAN relaxation (9 atoms, 1,029 k-points, spin-polarised, 4 steps): 4 s on one H100 GPU.", "r²SCAN single point (9 atoms, 576 k-points, spin-polarised, light settings): 1.9 min on 4 vCPUs (Intel Xeon Platinum 8259CL).", "r²SCAN single point, 5 runs (9 atoms, 576 k-points, spin-polarised, light settings): 23 to 33 s each on one H100 GPU, summing to 2.3 min.", "r²SCAN single point (9 atoms, 576 k-points, spin-polarised, light settings): 44 s on 16 vCPUs (AMD EPYC).", "r²SCAN single point, with its SCF unconverged, 6 runs (9 atoms, 576 k-points, spin-polarised, light settings): 2.8 to 12 min each on 4 vCPUs (Intel Xeon), summing to 34 min.", "r²SCAN single point with band energies (9 atoms, 1,029 k-points, bands at 257 k-points, spin-polarised): 63 s on 16 vCPUs (Intel Xeon).", "Together these used 5.1 vCPU-hours and 2.3 min of an H100."]}}